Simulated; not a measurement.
{"formula": "KPbFe2I8", "space_group": "P1", "property": "effective masses", "method": {"name": "r²SCAN+U+rVV10 without spin–orbit coupling or phonons, as the bare bands' conductivity masses, averaged over each edge's carriers at 300 K", "program": "The DFT code and BoltzTraP2 26.3.1"}, "notes": ["A carrier's mass is the harmonic mean over directions.", "The distance to the next band is the least at one k-point, among the states within 0.1 eV of the edge.", "Spin–orbit coupling on its heavy atoms can change the masses markedly.", "The moments are held in their order, which a real crystal may have lost at 300 K. Another order, even of nearly the same energy, can halve or double a heavy mass.", "Values are capped at 50 mₑ. A heavier mass is only rough, and the interpolation's noise can make it far too light.", "These masses can depend strongly on the U, and with the same U two codes differed by a quarter in one of our tests. Real carriers in such a crystal may hop as small polarons, which are left out.", "The remaining notes are on the crystal's structure and ground state.", "In our tests on five chlorides and bromides, the gap in r²SCAN with a U was up to 1.5 eV too narrow.", "With spin–orbit coupling a gap in r²SCAN+U+rVV10 is usually too narrow, so it needn't be nearer the real one than the gap without.", "r²SCAN+U+rVV10 can choose the wrong magnetic order, or give one to a crystal that really has none.", "With a U, an order of the d orbitals can distort a crystal far more than it really does."], "caution": "Some of these results are doubtful; see the notes after them.", "structure": {"cell": {"a": 7.255, "b": 7.331, "c": 10.717, "alpha": 91.03, "beta": 90.51, "gamma": 117.92}, "sites": [["K", "1a", 0, 0, 0], ["Pb", "1a", 0.1004, 0.0965, 0.4403], ["Fe", "1a", 0.3979, 0.7386, 0.1912], ["Fe", "1a", 0.7998, 0.4555, 0.7106], ["I", "1a", 0.0446, 0.7139, 0.2807], ["I", "1a", 0.1411, 0.4796, 0.6278], ["I", "1a", 0.3927, 0.3783, 0.2318], ["I", "1a", 0.4358, 0.809, 0.9542], ["I", "1a", 0.4791, 0.1278, 0.6312], ["I", "1a", 0.7262, 0.077, 0.2882], ["I", "1a", 0.7845, 0.79, 0.6559], ["I", "1a", 0.7996, 0.436, 0.9468]], "relaxed_in": "r²SCAN+U+rVV10 (U = 2.5 eV on Fe)", "starting_structure": "a calculated one from the Alexandria database"}, "values": {"electron_mass_mₑ": 12, "electron_masses_by_direction_mₑ": {"at 5° from b": 5.0, "at 18° from [10−1]": 24, "at 21° from [111]": "over 50"}, "electron_density_of_states_mass_mₑ": 9.0, "effective_density_of_conduction_states_at_300_K_per_cm3": 6.7e+20, "distance_to_the_next_conduction_band_of_its_spin_eV": 0.01, "hole_mass_mₑ": 6.8, "hole_masses_by_direction_mₑ": {"at 27° from [011]": 4.2, "at 21° from [101]": 7.0, "at 16° from [11−1]": 19}, "hole_density_of_states_mass_mₑ": 5.3, "effective_density_of_valence_states_at_300_K_per_cm3": 3.1e+20, "distance_to_the_next_valence_band_of_its_spin_eV": 0.03}, "ground_state": {"method": "r²SCAN+U+rVV10", "program": "dft", "energy_above_hull_meV_per_atom": 80, "magnetic_order": "antiferromagnetic"}, "notes_on_the_results": {"notes": ["Electrons: 5.04 mₑ at 5° from b, 23.5 at 18° from [10−1] and 68 at 21° from [111], with a harmonic mean of 11.7. Their density-of-states mass, with all bands and valleys, is 8.96 mₑ. At the edge's own wavevector, the next band of its spin lies 0.06 eV higher. Among the states within 0.1 eV of the edge, that vertical distance falls to about 0.01 eV.", "The magnetic cell is twice as large as the crystal's primitive cell. That folds the bands, so the next band can be the same one, brought from another wavevector.", "The remaining notes are on the crystal's structure and ground state.", "The crystal's relaxation began in space group P-3 with 12 atoms in the primitive cell, and didn't keep that symmetry.", "The ground state's band edges weren't searched for again with spin–orbit coupling, so its gap with that may be too wide."], "on_the_method": {"known_error": "We have no test on magnets or on bands as narrow as its electrons' and holes', whose masses depend strongly on the functional and the U, and whose real carriers often hop as small polarons."}}, "run_times": {"this_property": ["r²SCAN+U+rVV10 single point with band energies, 5 runs (24 atoms, 40 k-points, spin-polarised): from 91 s (bands at 1 k-point) to 22 min (bands at 320 k-points) on 16 vCPUs (Intel Xeon), summing to 59 min.", "BoltzTraP2, band interpolation and Boltzmann transport (24 atoms, 22 bands, 268 irreducible k-points): 5 s on 4 vCPUs (AMD EPYC).", "Together these used 16 vCPU-hours."]}}